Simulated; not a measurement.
{"formula": "PbCrO4", "space_group": "P2_1/c", "property": "relaxed structure and ground state", "method": {"name": "BLYP", "program": "dft", "in_general": "The crystal is relaxed with density functional theory in a plane-wave PAW code, using BLYP, a GGA functional, with spin. DFT starts from a learned potential's guess (PET-MAD or PET-OMat) where that lies near the starting structure, and from the starting structure too where the guess goes far. A few collinear magnetic orders are tried wherever a moment survives, and the relaxation keeps the starting symmetry unless such an order lowers it. All this is at 0 K, for perfectly ordered crystals, without zero-point energy, spin–orbit coupling, a Hubbard U or long-range dispersion forces.", "caveats": ["Spin–orbit coupling, which is left out, may narrow this gap. In our tests on 186 insulators with lead, pooled over methods from PBE and r²SCAN to hybrids and G₀W₀, it took 0.3 eV off the gap in the median, and up to 1.4."]}, "values": {"volume_Å3_per_atom": 16.92, "density_g_per_cm3": 5.29, "formation_energy_eV_per_atom": -1.828, "band_gap_eV": 1.98, "least_direct_gap_eV": 2.06, "magnetic_order": "none"}, "structure": {"cell": {"a": 7.099, "b": 8.14, "c": 8.81, "beta": 127.11}, "sites": [["Pb", "4e", 0.1888, 0.1108, 0.2777], ["Cr", "4e", 0.3149, 0.6743, 0.2013], ["O", "4e", 0.1566, 0.6507, 0.6157], ["O", "4e", 0.1775, 0.5447, 0.2495], ["O", "4e", 0.3438, 0.5928, 0.0405], ["O", "4e", 0.4142, 0.2138, 0.1091]], "relaxed_in": "BLYP", "starting_structure": "a measured one from the Crystallography Open Database", "before_relaxation": {"space_group": "P2_1/c", "cell": {"a": 6.799, "b": 7.438, "c": 8.727, "beta": 127.11}, "sites": [["Pb", "4e", 0.1756, 0.1455, 0.2787], ["Cr", "4e", 0.3192, 0.6636, 0.2011], ["O", "4e", 0.1355, 0.6575, 0.6245], ["O", "4e", 0.1964, 0.5042, 0.2538], ["O", "4e", 0.3437, 0.5999, 0.0295], ["O", "4e", 0.396, 0.2141, 0.1141]]}}, "measured": ["Measured at an unlisted temperature: a = 6.799 Å, b = 7.438 Å, c = 8.727 Å and β = 127.11° (Effenberger and Pertlik, Zeitschrift für Kristallographie, 1986; COD 9015975). The relaxed volume is 15.3% larger. In the measured cell, the relaxed fractional coordinates put the farthest atom 0.32 Å from its measured place."], "notes_on_the_results": {"notes": ["Relaxed PbCrO₄: space group P2_1/c, 24 atoms in the primitive cell, 16.92 Å³ per atom, 5.29 g/cm³", "Neighbours: Pb has 7 O at 2.50 to 2.89 Å. Cr has 4 O at 1.65 to 1.69 Å [CrO₄ tetrahedron, angles 106 to 112°]. O1 has 1 Cr at 1.68 Å and 2 Pb at 2.50 and 2.81 Å. O2 has 1 Cr at 1.66 Å and 1 Pb at 2.52 Å (Cr–O–Pb 125°). O3 has 1 Cr at 1.69 Å and 2 Pb at 2.50 and 2.68 Å. O4 has 1 Cr at 1.65 Å and 2 Pb at 2.74 and 2.89 Å. The shortest Pb–Cr distance is 3.45 Å.", "Formation energy: −1.828 eV per atom, from fcc Pb (space group Fm-3m), antiferromagnetic bcc Cr (space group Im-3m) and O₂ molecules.", "Magnetism: no moments. No lower state came from starting with parallel or opposed spins.", "Band gap (BLYP): 1.98 eV, indirect, from a point near k = (0.52, 0, −0.37) to the zone-boundary point k = (0.5, 0, 0). The least direct gap is 2.06 eV, at a point near k = (0.52, 0, −0.1). Spin–orbit coupling, which is left out, may narrow this gap. In our tests on 186 insulators with lead, pooled over methods from PBE and r²SCAN to hybrids and G₀W₀, it took 0.3 eV off the gap in the median, and up to 1.4. Here k is in the reciprocal axes of the conventional cell."]}, "run_times": {"this_calculation": ["The learned potential PET-OMat, first guess at the structure, which DFT may not use (24 atoms): 9 s on 4 vCPUs (AMD EPYC).", "BLYP single point, 2 runs (24 atoms): 4 s (16 k-points, light settings) and 76 s (36 k-points, spin-polarised) on 4 vCPUs.", "BLYP single point, 6 runs (spin-polarised, light settings): from 12 s (24 atoms, 72 k-points) to 60 s (48 atoms, 36 k-points) on 16 vCPUs, summing to 2.4 min.", "BLYP relaxation, 3 runs (24 atoms): from 12 s (30 k-points, 2 steps) to 50 s (36 k-points, 24 steps) on 16 vCPUs (AMD EPYC), summing to 90 s.", "BLYP single point with band energies (24 atoms, 30 k-points, bands at 74 k-points): 9 s on 16 vCPUs (AMD EPYC).", "BLYP single point with band energies, 2 runs (24 atoms, 30 k-points): 17 s (bands at 15 k-points) and 21 s (bands at 10 k-points) on 4 vCPUs (Intel Xeon).", "Together these used 74 vCPU-minutes."]}}